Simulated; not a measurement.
{"formula": "Gd3CI3", "space_group": "P2_1/m", "property": "band gap and magnetic moments under pressure", "method": {"name": "r²SCAN+rVV10, from cells of slightly less and more volume with the shape and atoms relaxed, at 0 K", "program": "dft", "known_error": "In our tests of r²SCAN on nine mostly stiff crystals without moments, the gap's dE/d ln V was on average 1.0 eV from the measured one and its dE/dP 7 meV per GPa, though a soft crystal's error per GPa can be many times that, and those tests say nothing of a magnet's slopes."}, "notes": ["The slopes leave out spin–orbit coupling, which can change them.", "The remaining notes are on the crystal's structure and ground state.", "r²SCAN+rVV10 can choose the wrong magnetic order, or give one to a crystal that really has none."], "caution": "Some of these results are doubtful; see the notes after them.", "values": {"gap_slope_with_pressure_meV_per_GPa": null, "gap_slope_with_log_volume_eV": null, "least_direct_gap_slope_with_log_volume_eV": 0.76, "log_moment_slope_with_log_volume": 0.03, "hydrostatic_bulk_modulus_GPa": 35.1}, "structure": {"cell": {"a": 8.653, "b": 3.926, "c": 11.819, "beta": 92.12}, "sites": [["Gd", "2e", 0.0837, 0.25, 0.4009], ["Gd", "2e", 0.1138, 0.25, 0.8206], ["Gd", "2e", 0.7034, 0.25, 0.3826], ["C", "2e", 0.1173, 0.25, 0.6173], ["I", "2e", 0.1481, 0.25, 0.1225], ["I", "2e", 0.6157, 0.25, 0.6345], ["I", "2e", 0.6173, 0.25, 0.1238]], "relaxed_in": "r²SCAN+rVV10", "starting_structure": "a calculated one from the Materials Project"}, "ground_state": {"method": "r²SCAN+rVV10", "program": "dft", "energy_above_hull_meV_per_atom": 0, "band_gap_eV": 0.2, "band_gap_with_spin_orbit_eV": 0.18, "magnetic_order": "antiferromagnetic"}, "notes_on_the_results": {"notes": ["With 1% less and more volume (steps of 0.01 in ln V), and the shape and atoms relaxed, in the same magnetic order, the pressure changes by +0.37 and −0.33 GPa, which is a bulk modulus of 35.1 GPa. Each 1% of volume changes a by 0.30%, b by 0.23% and c by 0.47%, and the angles too.", "The r²SCAN+rVV10 gap changes by −15 meV when squeezed and by +9 meV when stretched. Those make no single slope, as the bottom of the conduction bands moves to another k-point when squeezed. The squeezed side alone gives a dE/d ln V of 1.48 eV and the stretched side 0.86, and neither counts as a result.", "The least direct gap changes by −8 meV when squeezed and by +7 meV when stretched, so its dE/d ln V is 0.76 eV and its dE/dP is −21.6 meV per GPa.", "The integral of the spin density's size, which is 3.23 μB per atom, changes by −0.03% when squeezed and by +0.03% when stretched, so d ln m/d ln V is 0.03.", "A slope of under 1 eV in the volume is within the method's error, so even its sign is unsure.", "The remaining notes are on the crystal's structure and ground state.", "Learned potentials relaxed some other structures of this formula and put them higher, and DFT didn't calculate them, so one may still be lower.", "In r²SCAN+rVV10, a gap as narrow as this crystal's is often half the real one, or less."]}, "run_times": {"this_property": ["r²SCAN+rVV10 relaxation in a fixed cell, 9 runs (14 atoms, 120 k-points, spin-polarised): from 61 s (1 step) to 7.0 min (4 steps) on 16 vCPUs (Intel Xeon), summing to 33 min.", "r²SCAN+rVV10 single point with band energies, 3 runs (14 atoms, 120 k-points, bands at 123 k-points, spin-polarised): 98 s to 2.9 min each on 16 vCPUs (Intel Xeon), summing to 7.3 min.", "Together these used 11 vCPU-hours."]}}